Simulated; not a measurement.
{"formula": "Ag2HgSiS4", "space_group": "I-42m", "property": "point defect", "of": {"defect": "Ag on Hg's site"}, "method": {"name": "r²SCAN supercell at one k-point, searched from several starting structures in PBEsol, corrected for its size, and set against HSE06's band edges", "program": "VASP 6.6.1, with our DFT code for the band edges and the permittivity, and pydefect 0.10.1 for the correction"}, "notes": ["Charges from +3 to −3 were calculated, in a supercell of 48 atoms whose images lie 10.5 Å apart. There, at one mean-value k-point, away from Γ, VASP relaxed 23 defect structures with PBEsol, and then, with r²SCAN, the best at each charge that the defect held. A relaxation stops, often at its first step in the second functional, once it is predicted to gain under 4 meV more in the first or 8 meV in the second, and that gain is counted. One that runs out of steps may have up to 50 meV left. The size correction (after Kumagai and Oba) uses a static permittivity of 9.4 to 15.1 by axis.", "Only the nearest neighbours are listed, so longer bonds may be left out.", "The remaining notes are on the crystal's structure and ground state.", "r²SCAN puts Cu's and Ag's filled d levels too high, so such a compound's gap is typically 0.6 to 1.1 eV too narrow, and can close."], "caution": "Some of these results are doubtful; see the notes after them.", "structure": {"cell": {"a": 5.567, "c": 11.573}, "sites": [["Ag", "4d", 0, 0.5, 0.25], ["Hg", "2a", 0, 0, 0], ["Si", "2b", 0, 0, 0.5], ["S", "8i", 0.2155, 0.2155, 0.3873]], "relaxed_in": "r²SCAN", "starting_structure": "a calculated one, made by putting other elements into a structure from the Materials Project or the Crystallography Open Database and relaxing it with the learned potential PET-OMat"}, "values": {"stable_charges": null, "transition_levels": null, "formation_energy_with_fermi_level_at_valence_band_top_eV": null, "formation_energy_with_fermi_level_in_mid_gap_eV": null}, "ground_state": {"method": "r²SCAN", "program": "our DFT code", "energy_above_hull_meV_per_atom": 10, "magnetic_order": "none"}, "notes_on_the_results": {"notes": ["The band edges are HSE06's, by our DFT code, 1.5 eV apart. Aligned by the mean electrostatic potential, HSE06's valence-band top lies 0.49 eV below r²SCAN's, and its conduction-band bottom 0.24 eV above r²SCAN's, whose gap is 0.80 eV with the supercell's settings. These values leave out spin–orbit coupling, which hardly changes the ground state's gap. Unless it is said below, a deep level stays put while those edges move, so its depth changes by that edge's shift.", "The defect's levels aren't settled, since at a charge of −3 the whole cell rearranged. Started from the same rearrangement, the perfect supercell gains nothing that matters in PBEsol, so the rearrangement is the defect's own, and reaches too far for this cell.", "The study goes on without counting those runs of the defect, so none of the numbers below is settled. That leaves no calculated state at a charge of −3, though one there may be stable. It may lie far lower, so any formation energy below may be far too high, and any charge beyond those that were calculated is a guess. As the Fermi level rises through the gap, the defect's charge goes from 0 to −1. (0/−1) is shallow: no deeper state of its hole was found, and a hydrogen-like model with a calculated band mass of 1.1 free-electron masses binds it by roughly 0.093 eV. But one of the defect's orbitals is on the border between those that move with their band edge and those that don't, which leaves its acceptor level (between 0.09 and 0.51 eV above the valence-band top) and its deepest level (between 0.09 and 0.51 eV from the nearer band edge) unsettled.", "At a charge of −1, it has 4 S at 2.55 Å, where Hg had 4 S at 2.59 Å.", "Formation energy, not settled: 0.07 eV with the Fermi level in mid-gap (0.74 eV at the valence-band top and −0.70 eV at the conduction-band bottom), under the conditions of growth that favour the defect most, with chemical potentials, counted from the elements at 0 K, of −0.26 eV for Ag and −0.48 eV for Hg, in equilibrium with elemental S, solid HgS from the Materials Project, solid Ag₄HgSi₂S₇ (structure by analogy) and solid Ag₈SiS₆ from the Materials Project. Under the conditions that favour it least, it costs 0.27 eV more. Where the energy is below zero, the defect would form until it had moved the Fermi level. These energies put the crystal 2 meV per atom above its competing phases of other formulas, which is within the functional's error, so it is taken as level with them, which narrows the chemical potentials' range or fixes them.", "At a charge of −3 at least one starting structure didn't settle, or rearranged the whole cell, and is left out. Where Ag has a partly filled d or f shell, its levels are less sure, since r²SCAN misplaces such a shell.", "These further numbers aren't settled. A state at a charge of −3 isn't counted, since the whole cell rearranged. If it is counted, then by r²SCAN's own states, at +3, +2, +1, 0, −1 and −3, the uncounted state at a charge of −3 misses being stable by 1.10 eV.", "The remaining notes are on the crystal's structure and ground state.", "The crystal lies 10 meV per atom above another structure of this formula, one built by analogy with a form of Cu₂HgSiS₄, in space group Pmn2_1."], "on_the_method": {"known_error": "This sort of defect wasn't checked systematically, but donors' levels deeper than 0.1 eV were 0.4 eV from measured ones on average, and anion vacancies' 0.6 eV; formation energies were 0.5 eV off for Schottky and Frenkel pairs, nearly all in halides, and a like calculation of neutral oxygen vacancies was 0.8 eV off."}}, "run_times": {"this_property": ["Our DFT code, HSE06 single point with band energies (8 atoms, 75 k-points, bands at 3 k-points): 37 s on 16 vCPUs (AMD EPYC).", "Our DFT code, r²SCAN single point with band energies (8 atoms, 147 k-points, bands at 4 k-points): 7 s on 4 vCPUs (AMD EPYC).", "Our DFT code, r²SCAN DFPT Γ-point phonons, permittivity and Born charges with their ground state (8 atoms, 147 k-points, 8×8×8 k-mesh for the density and further k-points of its own for the field's response): 43 s on 16 vCPUs (AMD EPYC).", "Our DFT code, r²SCAN DFPT Γ-point phonons with their ground state (8 atoms, 600 k-points): 47 s on 16 vCPUs (AMD EPYC).", "pydefect, finite-size charge corrections, 26 runs: 2 to 5 s each on 4 vCPUs (AMD EPYC), summing to 78 s.", "Its runs, timed or not, include those on the perfect crystal, and any on an element, but not those behind its hull of competing phases."]}}